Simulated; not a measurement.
{"formula": "Ag2Ru2O7", "space_group": "C2/m", "property": "dielectric response", "method": {"name": "r²SCAN finite displacements for the vibrations and the Born charges, by forces and Berry phases, and HSE06 perturbation theory for the electronic permittivity, at 0 K, in its magnetic order", "program": "dft", "known_error": "In our tests of this method on magnetic insulators in which HSE06 gave a value, most of them with a U, the electronic permittivity was typically 5% from the measured one (12 crystals, whose mean errors reached 10%), and the static one typically 7% (15, many measured at room temperature, whose mean errors reached 21%), but no tested crystal had a moment on a 4d or 5d metal."}, "notes": ["Perturbation theory here doesn't take r²SCAN with spin, so the electronic permittivity is HSE06's, on the same structure.", "The indices and the reflectance, at normal incidence, hold well below the gap and above the vibrations, and the polarisability is by Clausius and Mossotti's relation. A single permittivity is a mean over directions, and the single index and the reflectance follow from the mean electronic permittivity. The principal indices are listed lowest first, and the birefringence is their spread.", "Tensors have x along a and y in the plane of a and b, and a Born tensor is that of the atom at its site's listed position, with a row for each direction of the field. An element's sites are numbered in the structure's order.", "The listed frequencies are harmonic, at Γ and transverse, with each degenerate set given once. Stability away from Γ wasn't calculated.", "The remaining notes are on the crystal's structure and ground state.", "r²SCAN can choose the wrong magnetic order, or give one to a crystal that really has none."], "caution": "Some of these results are doubtful; see the notes after them.", "values": {"static_permittivity": 12.1, "electronic_permittivity": 8.02, "ionic_permittivity": 4.04, "refractive_index": 2.83, "principal_refractive_indices": [2.52, 2.634, 3.283], "birefringence": 0.762, "reflectance_below_the_gap": 0.229, "electronic_polarisability_Å3_per_formula_unit": 28.3, "static_permittivity_tensor": [[16.1, 0, -2.18], [0, 10.5, 0], [-2.18, 0, 9.58]], "electronic_permittivity_tensor": [[9.71, 0, -1.89], [0, 6.94, 0], [-1.89, 0, 7.42]], "born_charges_e": [{"site": "Ag", "mean": 1.09, "tensor": [[0.9, 0, -0.29], [0, 1.13, 0], [0.1, 0, 1.25]]}, {"site": "Ru", "mean": 4.26, "tensor": [[5.97, 0, 0.41], [0, 3.01, 0], [-0.72, 0, 3.8]]}, {"site": "O1", "mean": -2.52, "tensor": [[-5.36, 0, 1.33], [0, -0.64, 0], [2.52, 0, -1.57]]}, {"site": "O2", "mean": -1.88, "tensor": [[-3.44, 0, -1.83], [0, -0.17, 0], [-0.53, 0, -2.04]]}, {"site": "O3", "mean": -1.11, "tensor": [[-0.38, -1.12, 0.52], [-0.07, -1.82, 0.88], [-0.06, 1.61, -1.11]]}], "infrared_active_frequencies_cm-1": [83, 99, 141, 147, 170, 211, 258, 314, 352, 352, 436, 638, 748, 772, 811], "permittivity_that_each_adds": [0.93, 0.24, 0.02, 0.21, 0.0, 0.34, 0.32, 0.02, 0.41, 0.0, 0.22, 0.63, 0.2, 0.11, 0.39], "other_optical_frequencies_cm-1": [60, 88, 91, 110, 173, 193, 226, 249, 306, 346, 347, 469, 671, 784, 791], "highest_polar_longitudinal_frequency_cm-1": 866}, "structure": {"cell": {"a": 6.342, "b": 9.671, "c": 5.59, "beta": 99.81}, "sites": [["Ag", "4g", 0, 0.3124, 0], ["Ru", "4i", 0.2581, 0, 0.3872], ["O", "2c", 0, 0, 0.5], ["O", "4i", 0.4268, 0, 0.6894], ["O", "8j", 0.2261, 0.1532, 0.2147]], "relaxed_in": "r²SCAN", "starting_structure": "a calculated one from the Alexandria database"}, "ground_state": {"method": "r²SCAN", "program": "dft", "energy_above_hull_meV_per_atom": 40, "magnetic_order": "antiferromagnetic"}, "notes_on_the_results": {"notes": ["For one entry of the Born tensor of the site O1, r²SCAN gives −5.36 e and HSE06 gives −8.70 e. So large a difference is rare in our runs, and either calculation's Born charges may be far off, as may any figure that rests on them.", "Of the 4.04 that the ions add to the mean permittivity, 0.93 comes from the vibration at 83 cm⁻¹ (kinetic energy 57% O and 33% Ag), 0.63 from that at 638 cm⁻¹ (89% O and 11% Ru) and 0.41 from that at 352 cm⁻¹ (82% O and 14% Ru). The polar vibrations' mean frequency, weighted by what each adds and taken over inverse squares, is 146 cm⁻¹.", "The lowest optical vibration's kinetic energy is 64% O and 27% Ru, and the highest one's 92% O.", "Where the gap without exact exchange is narrow or closed, as it is here, HSE06's electronic permittivity can be far off.", "Whether it has a gap depends on its magnetic state, since it is a metal in at least one other that was tried.", "The structure's symmetry forbids piezoelectricity.", "A comparison in PBEsol, with a U of 3.5 eV on Ru, on the crystal relaxed again, gave no result. In PBEsol+U the crystal has no gap, so it screens a steady field completely. That relaxation, and any run in PBEsol with phonons or Berry phases, count in this record's times, but not in its values.", "The remaining notes are on the crystal's structure and ground state.", "The crystal lies 40 meV per atom above another structure of this formula, one built by analogy with a form of Ag₂Ir₂O₇, in space group Fd-3m.", "Without a U, the gap in r²SCAN of a compound with moments on an open d shell can be several times too narrow.", "The ground state leaves out spin–orbit coupling, which is strong on Ru, and can change or remove the moments, and with them the order and any gap."]}, "run_times": {"this_property": ["r²SCAN finite-difference Γ-point phonons with their ground state (22 atoms, 120 k-points, spin-polarised): 18 min on 16 vCPUs (Intel Xeon).", "r²SCAN single point with Berry-phase polarisation, 20 runs (22 atoms, 150 k-points, spin-polarised): 12 s to 2.3 min each on 16 vCPUs, summing to 22 min.", "HSE06 single point (22 atoms, 30 k-points, spin-polarised): 22 s on 16 vCPUs (AMD EPYC).", "HSE06 DFPT permittivity and Born charges with their ground state (22 atoms, 30 k-points, further k-points of its own for the field's response, spin-polarised): 11 min on 32 vCPUs (Intel Xeon).", "PBEsol+U single point, 10 runs (22 atoms, spin-polarised): from 7 s (18 k-points, light settings) to 21 s (30 k-points) on 4 vCPUs (AMD EPYC), summing to 2.0 min.", "PBEsol+U single point, 2 runs (22 atoms, spin-polarised): 16 s (144 k-points) and 25 s (288 k-points) on 16 vCPUs (AMD EPYC).", "PBEsol+U search for the lowest filling of the orbitals, 2 runs (22 atoms, 12 k-points, spin-polarised, light settings): 11 to 17 s each on 4 vCPUs (AMD EPYC).", "PBEsol+U relaxation (22 atoms, 60 k-points, spin-polarised, 8 steps): 24 s on 16 vCPUs (AMD EPYC).", "PBEsol+U single point with band energies, 3 runs (22 atoms, 288 k-points, spin-polarised): from 21 s (bands at 11 k-points) to 46 s (bands at 222 k-points) on 16 vCPUs (AMD EPYC), summing to 99 s.", "Together these used 18 vCPU-hours."]}}